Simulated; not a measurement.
{"series": "CH2CHNCH2*, on the clean faces of conductors", "what_changes": "the face", "about": "These values are gathered from the members' own records, and the series may have further members that aren't given here. A pair of members is compared in the methods that have both. The methods disagree on it if two put it in opposite orders, each by more than any stated margin, and it's otherwise too close to tell if one is within that margin. Signs are counted likewise. A percentage is null where the mean size is within the margin. Agreement between methods doesn't show that they're right.", "quantities": [{"quantity": "the energy of CH2CHNCH2(g) → CH2CHNCH2*, in eV", "methods_and_checks": ["Plane-wave PAW DFT. rev-vdW-DF2 made the structures and vibrations, from starts that learned potentials proposed, and r²SCAN+rVV10, optB88-vdW and RPBE are single points on those structures. optB88-vdW is close kin to rev-vdW-DF2, so their agreement shows little, and RPBE has no dispersion, so it binds large fragments too weakly. A star marks what is adsorbed. Each fragment is alone in its cell on a clean face, where a film that grows is crowded and rough. Energies are electronic, with no zero-point energy unless they say so. Against 9 binding energies of H, O and small molecules on Ru, Rh and Ir, derived from measurements, the mean absolute error was 0.33 eV (29% of the mean size) in rev-vdW-DF2, 0.49 (43%) in r²SCAN+rVV10, 0.33 (29%) in optB88-vdW and 0.29 (25%) in RPBE. In rev-vdW-DF2, all of them were too strong. RPBE's error is mostly that of NH₃ and two alkanes, which it binds too weakly or not at all. In rev-vdW-DF2, 7 differences between them of over 0.2 eV (0.61 on average) were 25% off, and 100% had the right sign. So rev-vdW-DF2 missed our pass mark (0.2 eV and 25%, with differences under 50% off and 85% right in sign). Trends between faces are barely tested. No measured case had a halogen, a precursor or a large ligand, or was on Mo or a compound."], "members": [{"member": "NiAl(100)", "rev-vdW-DF2": -3.4, "r²SCAN+rVV10": -3.67, "optB88-vdW": -3.45, "RPBE": -2.4}, {"member": "NiSi₂(111)", "rev-vdW-DF2": -1.94, "r²SCAN+rVV10": -2.26, "optB88-vdW": -1.96, "RPBE": -1.03}, {"member": "Ni₂Al₃(10-11)", "rev-vdW-DF2": -3.23, "r²SCAN+rVV10": -3.48, "optB88-vdW": -3.3, "RPBE": -2.33}], "agreement": {"margin": 0.05, "all methods but RPBE": {"on_each_member's_sign": {"agree": 3, "disagree": 0}, "on_each_pair's_order": {"agree": 3, "disagree": 0}}, "all methods": {"on_each_member's_sign": {"agree": 3, "disagree": 0}, "on_each_pair's_order": {"agree": 3, "disagree": 0}}, "r²SCAN+rVV10 against rev-vdW-DF2": {"on_each_member's_sign": {"agree": 3, "disagree": 0}, "on_each_pair's_order": {"agree": 3, "disagree": 0}, "mean_difference": -0.28, "mean_absolute_difference_as_percent_of_the_mean_size": 9.8, "mean_absolute_difference_in_changes_between_members_as_percent_of_their_mean_size": 4.8}, "optB88-vdW against rev-vdW-DF2": {"on_each_member's_sign": {"agree": 3, "disagree": 0}, "on_each_pair's_order": {"agree": 3, "disagree": 0}, "mean_difference": -0.0467, "mean_absolute_difference_as_percent_of_the_mean_size": 1.6, "mean_absolute_difference_in_changes_between_members_as_percent_of_their_mean_size": 3.4}, "RPBE against rev-vdW-DF2": {"on_each_member's_sign": {"agree": 3, "disagree": 0}, "on_each_pair's_order": {"agree": 3, "disagree": 0}, "mean_difference": 0.937, "mean_absolute_difference_as_percent_of_the_mean_size": 32.8, "mean_absolute_difference_in_changes_between_members_as_percent_of_their_mean_size": 6.8}}}]}